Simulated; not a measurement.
{"series": "the O 1s line of O that is bonded to two Hf and one Ta at an interface, from that of the amorphous HfO₂ there, by the stack", "what_changes": "the stack, and the atom's own place and strain", "about": "These values are gathered from the members' own records, and the series may have further members that aren't given here. A pair of members is compared in the methods that have both. The methods disagree on it if two put it in opposite orders, each by more than any stated margin, and it's otherwise too close to tell if one is within that margin. Signs are counted likewise. A percentage is null where the mean size is within the margin. Agreement between methods doesn't show that they're right.", "quantities": [{"quantity": "its shift, in eV", "methods_and_checks": ["XPS binding energies by ΔSCF in VASP 6.6.1, with plane waves to 420 eV and PAW potentials, in the meta-GGA r²SCAN, the meta-GGA LAK and the GGA PBEsol, each self-consistent. A binding energy is the total energy with one core electron taken from one atom, less the ground state's, with the atoms held. The valence electrons relax about the hole. The hole is spherical and has no spin, and the other core electrons are frozen, so there are no multiplets, spin–orbit splittings, satellites or widths. The structures were relaxed beforehand in our DFT code's r²SCAN. The runs have the one k-point (¼, ¼, 0), 0.2 eV of Gaussian smearing and no spin. The electron goes to the Fermi level, so the cell stays neutral. The hole's periodic images are removed by this study's own model of a Gaussian charge between grounded plates, with the oxide's calculated optical permittivity. The metal's electrons screen the hole, partly on its own atom, whose gain is counted in the bands within about 1 eV of the Fermi level. Holes are made only in the metal and within about 5.5 Å of it, since in so small a cell a further one and its images can pull the oxide's conduction band down to the Fermi level. Each binding energy is calculated as a difference from the same line in a gas, and put on an absolute scale by the measured O 1s at 539.9 eV in H₂O (as given in Huang, J. Chem. Theory Comput., 20, 7990, 2024). A shift uses no measured value. Against measurements, this study's HSE06 values (r²SCAN's at metals) were off on average by 0.32 eV (28.4%) in 55 shifts of atoms at interfaces or defects (with the right sign in 50 of the 51 of 0.3 eV or more), 0.33 eV (12.1%) in 16 shifts between layers (with the right sign in 16 of the 16 of 0.3 eV or more) and 0.42 eV (42% of a typical shift of 1 eV) in 38 lines counted from another element's or from a metal's Fermi level. Our marks are 25% with nine right signs in ten for each of the first two groups, and 0.5 eV for the third. By those, the first misses. Without GeO₂'s values, whose miss led us to change Ge's PAW file, the first group was 0.29 eV (26.6%) off, and the first misses. 49 more measured values have no calculated one. A measured peak's assignment to a bonding is itself often inferred, and some were measured on another shell, as Ga's and Ge's 3d. Of the shifts in the first two groups, O's 12 were 0.50 eV (32.1%) off. As a test of the frozen core, HSE06's shifts between gas molecules were set against all-electron ΔSCF in PySCF: O 1s was, on average over 15 shifts, 0.02 eV (1%) off. Each value is one atom's, in one small model, and atoms of one bonding differ by a few tenths of an eV in a glass. The core is frozen but for the hole."], "members": [{"member": "O182 in a stack of amorphous HfO₂ between TaN(001) electrodes, 1.9 Å into the amorphous HfO₂ from the electrode's outer plane at interface 1", "note": "At a gate the oxide's mean line has the screening of up to three holes, which the metal screens unevenly, so it's uncertain by a few tenths of an eV.", "r²SCAN": -0.37, "LAK": -0.37, "PBEsol": -0.32}, {"member": "O243 in a stack of amorphous HfO₂ between TaN(001) electrodes with 4.8 more O per nm², 2.1 Å into the amorphous HfO₂ from the electrode's outer plane at interface 1", "note": "At a gate the oxide's mean line has the screening of up to three holes, which the metal screens unevenly, so it's uncertain by a few tenths of an eV.", "r²SCAN": -0.42, "LAK": -0.46, "PBEsol": -0.35}], "agreement": {"margin": 0.1, "all methods": {"on_each_member's_sign": {"agree": 2, "disagree": 0}, "on_each_pair's_order": {"agree": 0, "disagree": 0, "too_close_to_tell": 1}}, "LAK against r²SCAN": {"on_each_member's_sign": {"agree": 2, "disagree": 0}, "on_each_pair's_order": {"agree": 0, "disagree": 0, "too_close_to_tell": 1}, "mean_difference": -0.02, "mean_absolute_difference_as_percent_of_the_mean_size": 5.1, "mean_absolute_difference_in_changes_between_members_as_percent_of_their_mean_size": null}, "PBEsol against r²SCAN": {"on_each_member's_sign": {"agree": 2, "disagree": 0}, "on_each_pair's_order": {"agree": 0, "disagree": 0, "too_close_to_tell": 1}, "mean_difference": 0.06, "mean_absolute_difference_as_percent_of_the_mean_size": 15.2, "mean_absolute_difference_in_changes_between_members_as_percent_of_their_mean_size": null}}}]}